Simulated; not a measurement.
{"title": "Diffusion of W through Ta₂C, by Ta vacancies", "series": ["Guests in Ta₂C, on the Ta site", "W in conducting carbides, on a metal's site"], "method": "Plane-wave PAW DFT in our DFT code, in a neutral periodic cell of the ideal crystal, of fixed size, at 0 K, with no zero-point energy or spin–orbit coupling. The learned potential PET-OMat-S 1.0 proposed starting structures, and gives none of the values. r²SCAN relaxed them with quicker settings: a 2×2×2 k-mesh, a smearing of 0.2 eV, coarser grids, larger cores for a host's late metals, and plane waves that fade out around 390 eV. r²SCAN's energies are single points at those structures, on a 6×6×6 mesh (interpolated from a coarser one) with that cutoff at 390 eV and a search for lower electronic and magnetic states, and are extrapolated from a smearing of 0.1 eV to none. PBEsol, RPBE and optB86b-vdW gave single points on the coarse mesh, with spin only where r²SCAN has moments and with those structures stretched to each one's own lattice, and take r²SCAN's correction for the mesh. HSE06 did likewise at r²SCAN's lattice, for r²SCAN's lowest form and highest saddle alone, though a hybrid on so coarse a mesh is unreliable in a conductor. Tantalum has 13 valence electrons.", "search": "The potential found 27 forms and tried 120 paths between them. r²SCAN then made 17 relaxations, screened the saddles that could matter by single points, and made 9 climbing-image elastic bands, from bent starts. No saddle's vibrations were calculated. The search allows one vacancy, within 5.5 Å of the guest, and at most one host atom on a wrong site, so it leaves out clusters of vacancies. This is diffusion through the perfect lattice, while in a real film grain boundaries are often much faster.", "definitions": "The migration barrier is the highest saddle of the lowest path found on which the guest can travel without end, over the defect's lowest form. The pair has to travel as a whole, so the vacancy must also get round the guest, or leave it and come back. A binding energy is positive where the two attract. The activation energies are the highest saddle over the lone guest on its site, with and without the cost of making the vacancy, and hold at low temperature while few guests are paired. But where a vacancy costs less than the binding energy, most guests on these sites are paired in equilibrium, so the one with equilibrium vacancies counts from the pair, and equals the migration barrier. Clusters aren't allowed for. A guest that prefers another sort of site has to pay that difference too. A removed host atom goes to a reservoir at either of two limits. Each is where the host meets that pure element (body-centred cubic Ta; diamond) or, if that comes first, where the other element's vacancies cost nothing. Each method has its own limits, which are named as in r²SCAN. These are outer bounds, which ignore antisites, the host's other compounds and any that the guest would form. A relaxation volume is by how much the defect would swell the crystal at a fixed shape (which the bulk modulus also assumes), and directions are on the conventional cell's three axes.", "known_errors": "Against measurements, the main method's activation energies with equilibrium vacancies, taken at a pure element's chemical potential or midway between the two and not at these records' narrower limits, were 51% off on average (2.25 eV, and at worst 101% too high, for Mo in MoSi₂) for 10 cases in TiC, ZrC, NbC, NiAl, MoSi₂, TiSi₂, CoSi₂ and TiN, and 9 were too high. That misses our mark for the values. The other functionals erred alike. The cell's size and the search's limits explain a part. The rest, which wasn't tested, is probably that real samples are off stoichiometry, and diffuse by clusters of defects or along boundaries. So diffusion in a real film may be many decades faster. The barrier wasn't checked apart from the other terms. In tests, a final mesh 1.6 times as dense moved 9 barriers by 0.01 eV on average (0.4% of their size, and 0.03 eV at most), and 21 vacancies' formation energies by 0.03 eV on average (1.4% of their size, and 0.13 eV at most). Cells of twice the size moved 14 barriers by 0.09 eV on average (3.0% of their size, and 0.39 eV at most), and 12 vacancies' formation energies by 0.07 eV on average (2.3% of their size, and 0.29 eV at most). VASP in our DFT code's place moved 7 barriers by 0.01 eV on average (0.3% of their size, and 0.02 eV at most), and 4 vacancies' formation energies by 0.01 eV on average (0.3% of their size, and 0.02 eV at most). The search can miss a lower path or form. Of 53 routes that a test searched again, twice as hard and with other potentials, 4 ended with a saddle or a resting form over 0.1 eV lower, and 2 with one that much higher, by up to 23% of the barrier. Binding energies are less sure in proportion. The denser mesh moved 7 of them by 0.03 eV on average (9% of their size, and 0.06 eV at most), and the larger cells moved 10 by 0.04 eV (10%, and 0.14 eV at most).", "host": {"name": "Ta₂C", "structure": "anti-CdI₂ type", "space_group": "P-3m1 (164)", "r²SCAN lattice constants, Å": [3.11, 3.11, 4.942], "r²SCAN bulk modulus, GPa": 270, "supercell": "108 sites, at least 11.85 Å from their images", "formation energy, eV per atom": {"r²SCAN": -0.73, "PBEsol": -0.67, "RPBE": -0.66, "optB86b-vdW": -0.66}, "r²SCAN mean Bader charges, e": {"Ta": 1.0, "C": -2.01}, "r²SCAN chemical potentials, in eV from the pure elements'": {"Ta-rich": {"Ta": 0.0, "C": -2.19}, "C-rich": {"Ta": -1.1, "C": 0.0}}}, "values": {"migration barrier, eV": {"r²SCAN": 3.88, "PBEsol": 3.94, "RPBE": 3.75, "optB86b-vdW": 3.72, "HSE06": 4.2}, "vacancy's formation energy, eV": {"against pure Ta": {"r²SCAN": 5.46, "PBEsol": 5.68, "RPBE": 5.16, "optB86b-vdW": 5.49}, "Ta-rich": {"r²SCAN": 5.46, "PBEsol": 5.68, "RPBE": 5.16, "optB86b-vdW": 5.49}, "C-rich": {"r²SCAN": 4.36, "PBEsol": 4.68, "RPBE": 4.17, "optB86b-vdW": 4.5}}, "activation energy with equilibrium vacancies, eV": {"Ta-rich": {"r²SCAN": 9.13, "PBEsol": 9.48, "RPBE": 8.76, "optB86b-vdW": 9.06}, "C-rich": {"r²SCAN": 8.03, "PBEsol": 8.48, "RPBE": 7.76, "optB86b-vdW": 8.06}}, "binding energy of the lowest pair, eV": {"r²SCAN": 0.2, "PBEsol": 0.15, "RPBE": 0.15, "optB86b-vdW": 0.16}, "activation energy at a fixed concentration of vacancies, eV": {"r²SCAN": 3.67, "PBEsol": 3.79, "RPBE": 3.6, "optB86b-vdW": 3.56}, "r²SCAN binding energy of a pair 5.34 Å apart, partly with the quicker settings, eV": 0.07, "the path's highest hop that moves the guest": {"in which": "the guest moves 3.17 Å", "its top over the lowest pair, eV": {"r²SCAN": 3.88, "PBEsol": 3.94, "RPBE": 3.75, "optB86b-vdW": 3.72, "HSE06": 4.2}}, "directions": "That barrier is for travel within the (0 0 1) plane or any equivalent. A vacancy that goes further than 5.5 Å from the guest wasn't tried, and might open more directions at that barrier.", "migration barrier in all three dimensions (an upper bound), eV": {"r²SCAN": 4.36, "PBEsol": 4.08, "RPBE": 4.11, "optB86b-vdW": 4.02}, "agreement": "r²SCAN, PBEsol, RPBE and optB86b-vdW put the migration barrier from 3.72 to 3.94 eV, a spread of 6% of r²SCAN's value."}, "rates": {"about": "Each is log₁₀ of a rate in s⁻¹, as ν exp(−E/kT) with that functional's energy. ν is 3.2 THz, the frequency in a sine-shaped well of the limiting hop's r²SCAN height, length and mass. That leaves out the entropy and the number of equivalent hops, which can add two or more decades, and an error of 0.1 eV is 0.75 decades at 400 °C.", "one pair's passages over the highest saddle": {"100 °C": {"r²SCAN": -39.8, "PBEsol": -40.8, "RPBE": -38.1, "optB86b-vdW": -37.8}, "400 °C": {"r²SCAN": -16.5, "PBEsol": -17.0, "RPBE": -15.6, "optB86b-vdW": -15.4}, "800 °C": {"r²SCAN": -5.7, "PBEsol": -6.0, "RPBE": -5.1, "optB86b-vdW": -5.0}}}, "the lowest form, in r²SCAN": {"form": "The guest is on a site of Ta, 0.09 Å from its centre. Empty site: Ta (3.0 Å from the guest).", "guest's nearest atoms' distances, Å": {"C": [2.1, 2.1, 2.17]}, "guest's Bader charge, e": 0.51, "guest's Bader volume, Å³": 17.0, "guest's moment, μB": 0.0, "relaxation volume, Å³": -5.1, "atoms around the guest (x y z from it, Å)": "C 1.49 -0.95 1.14; C -0.08 1.76 1.14; C -1.58 -0.91 1.18; Ta -1.55 0.88 2.42; Ta -0.01 -1.78 2.42; Ta 3.01 0.00 -0.04; Ta 1.50 2.60 -0.04; Ta 1.50 0.86 -2.51; Ta -0.05 -1.82 -2.49; Ta -1.60 0.87 -2.49; Ta -3.13 -0.03 -0.07; Ta -1.59 -2.70 -0.07; Ta -1.63 2.68 -0.11; Ta 1.50 -2.75 -0.11"}, "the highest saddle, in r²SCAN": {"on a hop in which": "the guest moves 3.17 Å", "guest's nearest atoms' distances, Å": {"Ta": [2.71, 2.71, 2.72, 2.72, 3.36, 3.37, 3.38, 3.39], "C": [2.89, 2.9, 2.91, 2.92]}, "guest's moment, μB": 0.0, "relaxation volume, Å³": -4.0, "atoms around the guest (x y z from it, Å)": "Ta -2.36 0.44 -1.25; Ta 0.81 2.27 1.24; Ta -0.79 -2.28 -1.25; Ta 2.38 -0.46 1.24; C -0.75 1.34 2.45; C -0.78 1.32 -2.46; C 0.81 -1.34 2.45; C 0.77 -1.36 -2.47; Ta -2.26 2.17 1.21; Ta -0.74 3.04 -1.22; Ta 0.77 -3.06 1.21; Ta 2.28 -2.19 -1.23"}, "path": {"about": "Energies here are r²SCAN's with the quicker settings, over form A, which is the lowest with the final ones. These hops can be repeated without end, and each round advances the guest by 1.56 Å along [1 0 0] on average.", "forms": {"A": {"energy, eV": 0.0, "form": "The guest is on a site of Ta, 0.09 Å from its centre. Empty site: Ta (3.0 Å from the guest)."}, "B": {"energy, eV": 0.14, "form": "The guest is on a site of Ta, 0.03 Å from its centre. Empty site: Ta (4.9 Å from the guest)."}, "C": {"energy, eV": 1.04, "form": "The guest is on a site of Ta, 0.06 Å from its centre. Empty or shared sites: C (2.2 Å from the guest), Ta (3.1 Å from the guest). An atom of C lies off the sites, 2.1 Å from the guest."}, "D": {"energy, eV": 0.66, "form": "The guest is on a site of Ta, 0.03 Å from its centre. Empty or shared sites: C (2.2 Å from the guest), Ta (3.1 Å from the guest). An atom of C lies off the sites, 2.08 Å from the guest."}, "E": {"energy, eV": 0.04, "form": "The guest is on a site of Ta, 0.07 Å from its centre. Empty site: Ta (3.1 Å from the guest)."}, "F": {"energy, eV": 0.09, "form": "The guest is on a site of Ta, 0.07 Å from its centre. Empty site: Ta (3.1 Å from the guest)."}}, "hops": [{"from": "A", "to": "B", "in which": "an atom of Ta moves 3.02 Å", "top, eV": 3.25}, {"from": "B", "to": "A", "in which": "an atom of Ta moves 3.02 Å", "top, eV": 3.25}, {"from": "A", "to": "C", "in which": "an atom of C moves 2.3 Å", "top, eV": 3.49}, {"from": "C", "to": "D", "in which": "an atom of Ta moves 3.04 Å", "top, eV": 3.6}, {"from": "D", "to": "E", "in which": "an atom of C moves 2.3 Å", "top, eV": 3.05}, {"from": "E", "to": "F", "in which": "an atom of Ta moves 2.97 Å", "top, eV": 3.11}, {"from": "F", "to": "F", "in which": "the guest moves 3.17 Å", "top, eV": 3.91}, {"from": "F", "to": "E", "in which": "an atom of Ta moves 2.97 Å", "top, eV": 3.11}, {"from": "E", "to": "D", "in which": "an atom of C moves 2.3 Å", "top, eV": 3.05}, {"from": "D", "to": "C", "in which": "an atom of Ta moves 3.04 Å", "top, eV": 3.6}, {"from": "C", "to": "A", "in which": "an atom of C moves 2.3 Å", "top, eV": 3.49}]}, "run_times": ["r²SCAN relaxation of the perfect supercell, in our DFT code (108 atoms): 64 s on 16 vCPUs (AMD EPYC).", "r²SCAN single points at the full cutoff, on the fine mesh with a search for lower electronic states, and on the coarse mesh, in our DFT code, 7 runs (107 to 108 atoms): 457 to 1,000 s each on 16 vCPUs (AMD EPYC, Intel Xeon).", "single points in PBEsol, RPBE, optB86b-vdW, in our DFT code, 4 runs (107 to 108 atoms): 102 to 686 s each on 8 vCPUs (AMD EPYC).", "relaxations of a reference crystal or molecule in each functional, in our DFT code, 8 runs (1 to 8 atoms): 4 to 23 s each on 8 vCPUs (AMD EPYC).", "a search for forms and paths with the learned potential PET-OMat-S 1.0, which only proposes structures (107 atoms): 857 s on 8 vCPUs (AMD EPYC).", "a stretch of the search for the lowest path, which is many r²SCAN relaxations and elastic bands, in our DFT code, 2 runs (107 atoms): 2,605 to 3,119 s each on 16 vCPUs (AMD EPYC, Intel Xeon).", "single points in HSE06, in our DFT code (107 atoms): 40 s on one H200.", "a search for single sites' forms with the learned potential PET-OMat-S 1.0, which only proposes structures, 2 runs (107 to 108 atoms): 55 to 214 s each on 4 vCPUs (AMD EPYC, Intel Xeon).", "r²SCAN relaxations of one site, in our DFT code, 2 runs (107 to 108 atoms): 191 to 220 s each on 8 vCPUs (AMD EPYC)."]}